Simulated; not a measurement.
{"material": "amorphous Si₀.₉Ba₀.₁O₁.₉ on InAlAs₂", "family": "amorphous insulators on silicon, germanium and other cubic channels", "design": {"channel": "InAlAs2", "host": "Si", "guest": "Ba", "share": 0.1, "nitrogen": 0}, "what": "one periodic stack of amorphous Si₀.₉Ba₀.₁O₁.₉ and InAlAs₂(001), with two interfaces", "formula": "Al24Ba5In24As40O113Si48", "method": "A stack is periodic, with two abrupt interfaces on InAlAs₂(001), and has no native oxide, interlayer, hydrogen or fixed charge. Both of the channel's faces end in Al and In. The insulator has just enough extra anions to take the electrons of the faces' cut bonds. The channel is an unstrained, ordered cell of eight atoms, and not a random alloy. The insulator was melted and quenched between the faces by the learned potential PET-MAD, with every mass set to 25 u, under restraints that keep the channel whole, its back bonds free of anions, the anions apart and the film unpolarised. Then r²SCAN relaxed it for up to about eight steps at one k-point, with the channel's inner planes held, and lined up the two sides by the potentials at their atoms. The insulator's edges are medians over 6 cells of the glass alone, which PET-MAD quenched and r²SCAN relaxed. They are from PBE0 with 1/ε∞ of exact exchange, in one snapshot of PET-MAD's zero-point and 300 K vibrations. The channel's edges are HSE06's at r²SCAN's lattice, with the valence edge raised as spin–orbit coupling raises r²SCAN's. The code is our DFT code, but for the channel's lattice and spin–orbit shift and the glass's ε∞, which are VASP's.", "check_against_measurements": {"summary": "This method failed its check, against internal photoemission from one group on 12 channels and photoemission from seven groups on silicon. Between channels, a change in the insulator's conduction edge over the channel's valence edge was 0.68 eV off (root mean square), where 0.5 was allowed and predicting no change gives 0.70. A change of insulator was 0.69 eV off for electrons, against 0.64, and 0.87 for holes, against 0.92. Without silica, both were about twice as far off as predicting no change. Against internal photoemission, the conduction edges of insulators other than silica lay 0.5 eV too low on silicon, on average, and 0.5 eV too high on germanium. Barriers for holes were 0.7 eV too high on average, and Al₂O₃'s and HfO₂'s on silicon 0.9 to 2.3 eV too high. Nine of the alloy channels weren't compared, SiGe among them. The channel's gap, which the barrier for electrons subtracts, is unchecked, as are the density, the permittivity and the bonds.", "properties": {}}, "caveats": ["The potential feels no long-range field, and it sets where the ions near the interface end up, and so the interface's dipole. Melting eight pairs again in r²SCAN moved their mean barriers by up to 0.7 eV, and the standard errors leave that out.", "A stack has a gap if r²SCAN gives it over 0.3 eV at its one k-point. The others are averaged in, and the mean is unsound if they are the majority.", "By our own rule, a cell is partly crystallised if its cations' strongest Bragg peak is over half a perfect crystal's. Glassy ones have 0.15 to 0.4 of it, and some lie between.", "The hybrid's gaps of these glasses can miss those of real films by about 2 eV either way. Silica's is 9.9 eV against a measured 8.9 (Afanas'ev and Stesmans, 2000)."], "this_stack": {"electron_barrier_ev": 2.719, "hole_barrier_ev": 4.198, "r2scan_gap_at_one_k_point_ev": 1.656}, "mean_of_all_stacks": {"electron_barrier_ev": 3.029, "hole_barrier_ev": 3.888, "percent_with_a_gap": 100.0}, "partly_crystallised": false, "strongest_bragg_peak_of_the_cations": 0.159, "mean_atom_of_the_channel_faces": {"bonds_to_insulator_anions": 2.062, "bonds_to_insulator_cations": 0.062, "bonds_along_the_face": 0.0, "share_with_under_four_bonds": 0.125}, "largest_force_left_ev_angstrom": 0.056, "quench_ps": 13.8, "structure_from_learned_potential": {"lattice_angstrom": [[11.771, 0.0, 0.0], [0.0, 11.771, 0.0], [0.0, 0.0, 35.003]], "sites_fractional": [["Al", 0.9601, 0.9901, 0.4229], ["In", 0.2604, 0.2448, 0.4256], ["Al", 0.004, 0.4623, 0.4276], ["In", 0.2465, 0.737, 0.4211], ["Al", 0.5005, 0.0193, 0.4121], ["In", 0.7734, 0.2965, 0.416], ["Al", 0.5441, 0.5506, 0.4248], ["In", 0.7551, 0.7491, 0.41], ["As", 0.1208, 0.3608, 0.3801], ["As", 0.3762, 0.1323, 0.3735], ["As", 0.1062, 0.8763, 0.3845], ["As", 0.3928, 0.6288, 0.3793], ["As", 0.6085, 0.39, 0.3794], ["As", 0.8796, 0.13, 0.3782], ["As", 0.6105, 0.8783, 0.3748], ["As", 0.908, 0.618, 0.3808], ["Al", 0.0026, 0.2475, 0.3367], ["In", 0.2437, 0.9961, 0.3371], ["Al", 0.0022, 0.7489, 0.3373], ["In", 0.2504, 0.4975, 0.3386], ["Al", 0.5022, 0.2557, 0.3366], ["In", 0.7494, 0.0033, 0.3356], ["Al", 0.4989, 0.7508, 0.3351], ["In", 0.7559, 0.5055, 0.3378], ["As", 0.1142, 0.125, 0.2942], ["As", 0.3858, 0.375, 0.2942], ["As", 0.1142, 0.625, 0.2942], ["As", 0.3858, 0.875, 0.2942], ["As", 0.6142, 0.125, 0.2942], ["As", 0.8858, 0.375, 0.2942], ["As", 0.6142, 0.625, 0.2942], ["As", 0.8858, 0.875, 0.2942], ["Al", 0.0, 0.0, 0.2522], ["In", 0.25, 0.25, 0.2522], ["Al", 0.0, 0.5, 0.2522], ["In", 0.25, 0.75, 0.2522], ["Al", 0.5, 0.0, 0.2522], ["In", 0.75, 0.25, 0.2522], ["Al", 0.5, 0.5, 0.2522], ["In", 0.75, 0.75, 0.2522], ["As", 0.1142, 0.375, 0.2102], ["As", 0.3858, 0.125, 0.2102], ["As", 0.1142, 0.875, 0.2102], ["As", 0.3858, 0.625, 0.2102], ["As", 0.6142, 0.375, 0.2102], ["As", 0.8858, 0.125, 0.2102], ["As", 0.6142, 0.875, 0.2102], ["As", 0.8858, 0.625, 0.2102], ["Al", 0.0, 0.25, 0.1681], ["In", 0.25, 0.0, 0.1681], ["Al", 0.0, 0.75, 0.1681], ["In", 0.25, 0.5, 0.1681], ["Al", 0.5, 0.25, 0.1681], ["In", 0.75, 0.0, 0.1681], ["Al", 0.5, 0.75, 0.1681], ["In", 0.75, 0.5, 0.1681], ["As", 0.1142, 0.125, 0.1261], ["As", 0.3858, 0.375, 0.1261], ["As", 0.1142, 0.625, 0.1261], ["As", 0.3858, 0.875, 0.1261], ["As", 0.6142, 0.125, 0.1261], ["As", 0.8858, 0.375, 0.1261], ["As", 0.6142, 0.625, 0.1261], ["As", 0.8858, 0.875, 0.1261], ["Al", 0.011, 0.9944, 0.085], ["In", 0.2477, 0.2495, 0.0841], ["Al", 0.0062, 0.4951, 0.0872], ["In", 0.2585, 0.7396, 0.0828], ["Al", 0.4988, 0.0044, 0.0872], ["In", 0.7463, 0.2568, 0.0821], ["Al", 0.5009, 0.5062, 0.0837], ["In", 0.7479, 0.7502, 0.0835], ["As", 0.1191, 0.3856, 0.0426], ["As", 0.4009, 0.139, 0.0447], ["As", 0.1197, 0.8672, 0.0399], ["As", 0.4081, 0.6375, 0.0376], ["As", 0.6031, 0.3824, 0.0406], ["As", 0.9081, 0.1282, 0.0452], ["As", 0.5994, 0.8749, 0.0463], ["As", 0.8893, 0.6118, 0.0475], ["Al", 0.9774, 0.2827, 0.0024], ["In", 0.3025, 0.9688, 0.0136], ["Al", 0.9876, 0.7363, 0.003], ["In", 0.2844, 0.4888, 0.003], ["Al", 0.5165, 0.2431, 0.9859], ["In", 0.7435, 0.0114, 0.0183], ["Al", 0.5041, 0.7641, 0.9789], ["In", 0.756, 0.4978, 0.0014], ["O", 0.1291, 0.4005, 0.5785], ["O", 0.7322, 0.8798, 0.6982], ["O", 0.7668, 0.8839, 0.6248], ["O", 0.1306, 0.6728, 0.8952], ["Si", 0.7841, 0.8068, 0.6631], ["O", 0.0015, 0.0682, 0.462], ["O", 0.9211, 0.4785, 0.7256], ["O", 0.4196, 0.9695, 0.4504], ["Si", 0.6357, 0.1321, 0.4723], ["O", 0.0614, 0.3007, 0.7289], ["O", 0.6318, 0.9036, 0.568], ["O", 0.1579, 0.6069, 0.8238], ["O", 0.5746, 0.1047, 0.8712], ["Si", 0.6682, 0.1606, 0.6538], ["O", 0.7138, 0.268, 0.5488], ["Si", 0.0241, 0.0205, 0.7246], ["Si", 0.5597, 0.3633, 0.6681], ["O", 0.4461, 0.4146, 0.6903], ["O", 0.2343, 0.7573, 0.7739], ["O", 0.8276, 0.4566, 0.6139], ["O", 0.7937, 0.9605, 0.9544], ["Si", 0.6038, 0.8312, 0.5292], ["O", 0.1376, 0.5723, 0.5291], ["O", 0.0344, 0.282, 0.8908], ["O", 0.3322, 0.1311, 0.8413], ["O", 0.8816, 0.0151, 0.732], ["O", 0.1134, 0.4677, 0.685], ["O", 0.392, 0.2394, 0.9022], ["O", 0.3888, 0.3373, 0.9731], ["Si", 0.46, 0.462, 0.6009], ["O", 0.9732, 0.0666, 0.9167], ["O", 0.5734, 0.2289, 0.6797], ["Si", 0.647, 0.5764, 0.5466], ["O", 0.1621, 0.8297, 0.8396], ["O", 0.0634, 0.2816, 0.9632], ["O", 0.7899, 0.0664, 0.5782], ["Si", 0.1741, 0.5749, 0.7055], ["O", 0.3653, 0.5921, 0.7986], ["O", 0.6192, 0.5849, 0.899], ["O", 0.7304, 0.5918, 0.7332], ["O", 0.2968, 0.4516, 0.4982], ["O", 0.1961, 0.1867, 0.476], ["O", 0.2429, 0.5662, 0.9526], ["O", 0.7501, 0.0625, 0.4833], ["Si", 0.3595, 0.0917, 0.7968], ["Si", 0.2232, 0.1344, 0.5163], ["O", 0.614, 0.8717, 0.8559], ["Si", 0.0553, 0.1428, 0.8876], ["O", 0.3487, 0.4046, 0.5832], ["O", 0.4447, 0.4504, 0.9116], ["O", 0.7863, 0.7489, 0.917], ["O", 0.72, 0.0609, 0.8094], ["O", 0.5664, 0.6831, 0.8173], ["Si", 0.6406, 0.7993, 0.8179], ["O", 0.3237, 0.0391, 0.517], ["Si", 0.6213, 0.0205, 0.7822], ["Si", 0.8239, 0.1911, 0.5601], ["Si", 0.0908, 0.3549, 0.9256], ["O", 0.6708, 0.268, 0.4771], ["O", 0.7663, 0.6123, 0.5677], ["O", 0.5359, 0.0925, 0.5009], ["Ba", 0.1113, 0.2531, 0.7973], ["Si", 0.8526, 0.3312, 0.6291], ["O", 0.5945, 0.6956, 0.533], ["O", 0.1058, 0.6879, 0.695], ["O", 0.6706, 0.1655, 0.9984], ["O", 0.9372, 0.3353, 0.6654], ["O", 0.4766, 0.1143, 0.9636], ["O", 0.3707, 0.0126, 0.9077], ["O", 0.488, 0.5012, 0.466], ["Si", 0.8049, 0.9363, 0.4857], ["O", 0.2873, 0.9723, 0.793], ["Si", 0.1073, 0.7061, 0.8516], ["O", 0.7321, 0.2694, 0.6358], ["O", 0.4015, 0.2979, 0.4538], ["O", 0.5031, 0.3458, 0.519], ["Si", 0.1217, 0.6009, 0.9353], ["Si", 0.641, 0.3422, 0.5165], ["O", 0.8367, 0.3244, 0.9867], ["Si", 0.4363, 0.9951, 0.4953], ["O", 0.0496, 0.8817, 0.725], ["O", 0.9974, 0.5921, 0.5904], ["O", 0.7089, 0.8493, 0.4995], ["O", 0.1082, 0.5085, 0.4578], ["O", 0.529, 0.6227, 0.6974], ["O", 0.8145, 0.5819, 0.8687], ["O", 0.6072, 0.111, 0.4284], ["O", 0.2466, 0.2257, 0.5502], ["O", 0.8888, 0.3906, 0.4428], ["O", 0.0712, 0.0723, 0.6851], ["O", 0.0283, 0.1101, 0.8451], ["O", 0.0659, 0.0715, 0.7641], ["Si", 0.3594, 0.3517, 0.9275], ["O", 0.4255, 0.5577, 0.6328], ["Si", 0.7703, 0.8173, 0.9572], ["Si", 0.8555, 0.6521, 0.8312], ["Ba", 0.2517, 0.2259, 0.6993], ["O", 0.0464, 0.4849, 0.9265], ["O", 0.9341, 0.459, 0.5448], ["Ba", 0.9159, 0.9645, 0.8104], ["O", 0.786, 0.5399, 0.9458], ["O", 0.4835, 0.8796, 0.515], ["O", 0.9204, 0.7925, 0.6695], ["O", 0.6231, 0.3136, 0.9523], ["O", 0.6494, 0.7792, 0.9732], ["O", 0.1064, 0.0636, 0.5311], ["Si", 0.2658, 0.8474, 0.8081], ["Si", 0.8376, 0.0502, 0.9213], ["O", 0.1887, 0.1273, 0.8999], ["O", 0.5287, 0.3627, 0.6233], ["O", 0.4233, 0.8957, 0.9711], ["O", 0.8661, 0.5678, 0.7943], ["Si", 0.6347, 0.988, 0.8795], ["O", 0.0554, 0.6782, 0.9655], ["Si", 0.0053, 0.392, 0.702], ["O", 0.6522, 0.0503, 0.7377], ["O", 0.2553, 0.6691, 0.4735], ["Si", 0.4184, 0.3977, 0.4839], ["O", 0.6476, 0.6435, 0.4351], ["O", 0.4178, 0.6278, 0.8717], ["Si", 0.7518, 0.6138, 0.9096], ["O", 0.766, 0.0963, 0.6772], ["O", 0.9148, 0.1703, 0.5265], ["Si", 0.8614, 0.583, 0.7477], ["O", 0.7732, 0.758, 0.8196], ["O", 0.6844, 0.4732, 0.5179], ["Si", 0.0007, 0.7681, 0.7066], ["Si", 0.434, 0.6733, 0.8288], ["Si", 0.4842, 0.5855, 0.9095], ["O", 0.6603, 0.4563, 0.678], ["Si", 0.7008, 0.9779, 0.5986], ["Ba", 0.6141, 0.2969, 0.8758], ["Si", 0.3216, 0.1256, 0.887], ["O", 0.9258, 0.7019, 0.739], ["O", 0.8639, 0.8008, 0.9898], ["O", 0.8522, 0.8963, 0.4434], ["O", 0.7761, 0.0023, 0.8836], ["O", 0.5843, 0.9495, 0.9223], ["O", 0.2268, 0.3645, 0.9189], ["O", 0.7882, 0.176, 0.9319], ["Si", 0.0618, 0.5046, 0.5591], ["O", 0.2226, 0.2472, 0.6238], ["O", 0.3808, 0.8001, 0.8279], ["Si", 0.9866, 0.0655, 0.5073], ["O", 0.1811, 0.5483, 0.7518], ["O", 0.3089, 0.1863, 0.7694], ["O", 0.9028, 0.2495, 0.5947], ["Si", 0.24, 0.3185, 0.585], ["O", 0.6164, 0.8787, 0.7817], ["Si", 0.2357, 0.6234, 0.7857], ["Si", 0.6631, 0.5896, 0.6926], ["Si", 0.2024, 0.5505, 0.4883], ["O", 0.4938, 0.0683, 0.7909], ["Si", 0.7345, 0.2466, 0.9676], ["Si", 0.8737, 0.5346, 0.579], ["Si", 0.7582, 0.0085, 0.7126], ["Ba", 0.0675, 0.0963, 0.6146], ["O", 0.3049, 0.5925, 0.694], ["O", 0.5487, 0.5232, 0.5732], ["O", 0.6205, 0.065, 0.6241], ["O", 0.9112, 0.9492, 0.5154], ["O", 0.7238, 0.6811, 0.6638], ["O", 0.973, 0.7182, 0.8415], ["Si", 0.4246, 0.5503, 0.6789], ["O", 0.4637, 0.6598, 0.9466], ["Si", 0.4678, 0.9986, 0.9405]]}, "structure_after_r2scan": {"lattice_angstrom": [[11.771, 0.0, 0.0], [0.0, 11.771, 0.0], [0.0, 0.0, 35.003]], "sites_fractional": [["Al", 0.9624, 0.9875, 0.4201], ["In", 0.257, 0.2419, 0.424], ["Al", 0.0029, 0.4657, 0.4247], ["In", 0.2484, 0.737, 0.422], ["Al", 0.498, 0.0156, 0.4094], ["In", 0.7749, 0.2946, 0.4145], ["Al", 0.5444, 0.5467, 0.4242], ["In", 0.7545, 0.7464, 0.4093], ["As", 0.1201, 0.3593, 0.3791], ["As", 0.375, 0.1324, 0.3722], ["As", 0.1088, 0.8729, 0.384], ["As", 0.392, 0.628, 0.3799], ["As", 0.6086, 0.3872, 0.3792], ["As", 0.8803, 0.1297, 0.3774], ["As", 0.6102, 0.8741, 0.3743], ["As", 0.9074, 0.6185, 0.3799], ["Al", 0.0018, 0.2472, 0.3358], ["In", 0.2432, 0.9945, 0.3365], ["Al", 0.0023, 0.7491, 0.3367], ["In", 0.2505, 0.4976, 0.3386], ["Al", 0.5027, 0.2551, 0.336], ["In", 0.7482, 0.0023, 0.3355], ["Al", 0.4973, 0.7487, 0.3347], ["In", 0.7547, 0.5044, 0.3377], ["As", 0.1142, 0.125, 0.2942], ["As", 0.3858, 0.375, 0.2942], ["As", 0.1142, 0.625, 0.2942], ["As", 0.3858, 0.875, 0.2942], ["As", 0.6142, 0.125, 0.2942], ["As", 0.8858, 0.375, 0.2942], ["As", 0.6142, 0.625, 0.2942], ["As", 0.8858, 0.875, 0.2942], ["Al", 0.0, 0.0, 0.2522], ["In", 0.25, 0.25, 0.2522], ["Al", 0.0, 0.5, 0.2522], ["In", 0.25, 0.75, 0.2522], ["Al", 0.5, 0.0, 0.2522], ["In", 0.75, 0.25, 0.2522], ["Al", 0.5, 0.5, 0.2522], ["In", 0.75, 0.75, 0.2522], ["As", 0.1142, 0.375, 0.2102], ["As", 0.3858, 0.125, 0.2102], ["As", 0.1142, 0.875, 0.2102], ["As", 0.3858, 0.625, 0.2102], ["As", 0.6142, 0.375, 0.2102], ["As", 0.8858, 0.125, 0.2102], ["As", 0.6142, 0.875, 0.2102], ["As", 0.8858, 0.625, 0.2102], ["Al", 0.0, 0.25, 0.1681], ["In", 0.25, 0.0, 0.1681], ["Al", 0.0, 0.75, 0.1681], ["In", 0.25, 0.5, 0.1681], ["Al", 0.5, 0.25, 0.1681], ["In", 0.75, 0.0, 0.1681], ["Al", 0.5, 0.75, 0.1681], ["In", 0.75, 0.5, 0.1681], ["As", 0.1142, 0.125, 0.1261], ["As", 0.3858, 0.375, 0.1261], ["As", 0.1142, 0.625, 0.1261], ["As", 0.3858, 0.875, 0.1261], ["As", 0.6142, 0.125, 0.1261], ["As", 0.8858, 0.375, 0.1261], ["As", 0.6142, 0.625, 0.1261], ["As", 0.8858, 0.875, 0.1261], ["Al", 0.0083, 0.9945, 0.0844], ["In", 0.2462, 0.2508, 0.0834], ["Al", 0.0031, 0.4965, 0.0859], ["In", 0.2531, 0.7437, 0.0824], ["Al", 0.4994, 0.0033, 0.0863], ["In", 0.7431, 0.258, 0.0826], ["Al", 0.4994, 0.5056, 0.0831], ["In", 0.7456, 0.7516, 0.0841], ["As", 0.109, 0.3795, 0.0402], ["As", 0.3957, 0.1346, 0.0433], ["As", 0.1081, 0.8624, 0.0377], ["As", 0.3991, 0.6348, 0.0363], ["As", 0.5954, 0.376, 0.0396], ["As", 0.8979, 0.1244, 0.0444], ["As", 0.5932, 0.8668, 0.0454], ["As", 0.8784, 0.6088, 0.0463], ["Al", 0.9629, 0.274, 0.0006], ["In", 0.2911, 0.9658, 0.0124], ["Al", 0.9774, 0.725, 0.0003], ["In", 0.2701, 0.4879, 0.0006], ["Al", 0.5009, 0.2276, 0.984], ["In", 0.7338, 0.0052, 0.0173], ["Al", 0.4885, 0.7491, 0.9776], ["In", 0.7454, 0.4923, 0.9997], ["O", 0.1191, 0.3879, 0.575], ["O", 0.7164, 0.8654, 0.6956], ["O", 0.7503, 0.8708, 0.6223], ["O", 0.105, 0.66, 0.8931], ["Si", 0.7643, 0.7917, 0.6602], ["O", 0.0017, 0.0635, 0.4602], ["O", 0.8982, 0.467, 0.7228], ["O", 0.4145, 0.9664, 0.4473], ["Si", 0.6353, 0.1252, 0.4696], ["O", 0.0413, 0.2909, 0.7291], ["O", 0.6306, 0.8939, 0.5624], ["O", 0.1327, 0.594, 0.8213], ["O", 0.5584, 0.0926, 0.867], ["Si", 0.6526, 0.1488, 0.6492], ["O", 0.7087, 0.2539, 0.5464], ["Si", 0.0028, 0.0096, 0.7211], ["Si", 0.5431, 0.3528, 0.6637], ["O", 0.4268, 0.4013, 0.6848], ["O", 0.2112, 0.7445, 0.7719], ["O", 0.8202, 0.4441, 0.6122], ["O", 0.7739, 0.9473, 0.9521], ["Si", 0.603, 0.8222, 0.5237], ["O", 0.1276, 0.5621, 0.5266], ["O", 0.0172, 0.2633, 0.8883], ["O", 0.3135, 0.1144, 0.8393], ["O", 0.8609, 0.006, 0.7291], ["O", 0.0921, 0.4544, 0.6833], ["O", 0.3747, 0.223, 0.8999], ["O", 0.3736, 0.3214, 0.9708], ["Si", 0.4489, 0.4572, 0.5967], ["O", 0.9546, 0.0502, 0.915], ["O", 0.5554, 0.2175, 0.6737], ["Si", 0.6403, 0.5677, 0.5439], ["O", 0.1366, 0.816, 0.8371], ["O", 0.0466, 0.2668, 0.9609], ["O", 0.7869, 0.0541, 0.5765], ["Si", 0.155, 0.5613, 0.703], ["O", 0.3417, 0.5783, 0.7975], ["O", 0.5972, 0.5693, 0.8962], ["O", 0.7104, 0.5838, 0.7302], ["O", 0.2941, 0.4494, 0.4961], ["O", 0.1985, 0.1821, 0.4753], ["O", 0.2317, 0.5465, 0.9466], ["O", 0.7506, 0.0573, 0.4807], ["Si", 0.3394, 0.0759, 0.795], ["Si", 0.2222, 0.1242, 0.5149], ["O", 0.5939, 0.8601, 0.852], ["Si", 0.038, 0.1238, 0.8859], ["O", 0.3381, 0.3971, 0.5797], ["O", 0.4255, 0.4341, 0.9088], ["O", 0.7601, 0.738, 0.9127], ["O", 0.7007, 0.033, 0.8049], ["O", 0.5418, 0.6679, 0.816], ["Si", 0.6162, 0.7841, 0.8148], ["O", 0.3245, 0.0306, 0.5153], ["Si", 0.5979, 0.9988, 0.7785], ["Si", 0.8196, 0.179, 0.5581], ["Si", 0.0737, 0.3378, 0.923], ["O", 0.6688, 0.2611, 0.4749], ["O", 0.7569, 0.6012, 0.5671], ["O", 0.5356, 0.0842, 0.4981], ["Ba", 0.094, 0.2343, 0.7972], ["Si", 0.8421, 0.318, 0.6272], ["O", 0.5965, 0.6869, 0.5275], ["O", 0.0875, 0.6749, 0.6927], ["O", 0.6555, 0.1554, 0.9967], ["O", 0.9208, 0.3194, 0.6647], ["O", 0.4637, 0.0999, 0.9602], ["O", 0.3556, 0.996, 0.9054], ["O", 0.4897, 0.4994, 0.4662], ["Si", 0.8048, 0.9308, 0.482], ["O", 0.2638, 0.9584, 0.7909], ["Si", 0.0824, 0.6925, 0.8496], ["O", 0.7209, 0.2562, 0.6322], ["O", 0.3994, 0.3, 0.4504], ["O", 0.4984, 0.336, 0.5167], ["Si", 0.107, 0.5832, 0.9327], ["Si", 0.6363, 0.3312, 0.5147], ["O", 0.8222, 0.315, 0.9839], ["Si", 0.4351, 0.9882, 0.4921], ["O", 0.0266, 0.8706, 0.7197], ["O", 0.9894, 0.58, 0.5882], ["O", 0.7065, 0.8431, 0.4935], ["O", 0.1107, 0.5139, 0.4536], ["O", 0.5075, 0.6088, 0.6951], ["O", 0.7904, 0.5685, 0.8656], ["O", 0.6066, 0.1038, 0.426], ["O", 0.2401, 0.2107, 0.5507], ["O", 0.8893, 0.3917, 0.4406], ["O", 0.05, 0.0634, 0.6818], ["O", 0.0107, 0.0894, 0.8433], ["O", 0.0485, 0.0574, 0.7604], ["Si", 0.3414, 0.335, 0.9257], ["O", 0.4118, 0.5503, 0.6291], ["Si", 0.7526, 0.8036, 0.954], ["Si", 0.831, 0.6384, 0.8285], ["Ba", 0.2278, 0.2111, 0.6984], ["O", 0.0308, 0.4686, 0.9229], ["O", 0.9239, 0.449, 0.5425], ["Ba", 0.898, 0.9457, 0.8079], ["O", 0.7679, 0.5286, 0.9426], ["O", 0.4818, 0.8695, 0.51], ["O", 0.8992, 0.7684, 0.6664], ["O", 0.6064, 0.3014, 0.9506], ["O", 0.6345, 0.7625, 0.9718], ["O", 0.1062, 0.0504, 0.5284], ["Si", 0.2416, 0.8342, 0.8064], ["Si", 0.8183, 0.0369, 0.9193], ["O", 0.1714, 0.1076, 0.8977], ["O", 0.5217, 0.3592, 0.6183], ["O", 0.4112, 0.8818, 0.9692], ["O", 0.8424, 0.5529, 0.7918], ["Si", 0.6174, 0.9759, 0.8761], ["O", 0.0505, 0.6556, 0.9661], ["Si", 0.9853, 0.3794, 0.7012], ["O", 0.6287, 0.0326, 0.7341], ["O", 0.2532, 0.6707, 0.4752], ["Si", 0.4162, 0.3956, 0.482], ["O", 0.6511, 0.6364, 0.4343], ["O", 0.3941, 0.6144, 0.8708], ["Si", 0.729, 0.6018, 0.9069], ["O", 0.7444, 0.0819, 0.6742], ["O", 0.9144, 0.1585, 0.5257], ["Si", 0.8402, 0.5714, 0.7454], ["O", 0.749, 0.7425, 0.8152], ["O", 0.6808, 0.4613, 0.5173], ["Si", 0.9802, 0.7531, 0.7038], ["Si", 0.4098, 0.6596, 0.8281], ["Si", 0.4629, 0.5696, 0.9081], ["O", 0.6425, 0.4443, 0.6759], ["Si", 0.6926, 0.9668, 0.5948], ["Ba", 0.5947, 0.2876, 0.8757], ["Si", 0.305, 0.1087, 0.8853], ["O", 0.9084, 0.6888, 0.7374], ["O", 0.8563, 0.7823, 0.9821], ["O", 0.8535, 0.8937, 0.4398], ["O", 0.7587, 0.9902, 0.8808], ["O", 0.5686, 0.9355, 0.9187], ["O", 0.2093, 0.3447, 0.9156], ["O", 0.7706, 0.163, 0.9301], ["Si", 0.0523, 0.4935, 0.5564], ["O", 0.2133, 0.2435, 0.6231], ["O", 0.3557, 0.7859, 0.8264], ["Si", 0.9859, 0.0554, 0.5052], ["O", 0.1644, 0.5356, 0.7491], ["O", 0.2902, 0.172, 0.7677], ["O", 0.8962, 0.2386, 0.593], ["Si", 0.2312, 0.3097, 0.5833], ["O", 0.5873, 0.8576, 0.7774], ["Si", 0.2132, 0.6109, 0.7839], ["Si", 0.6419, 0.5781, 0.69], ["Si", 0.2, 0.5491, 0.4867], ["O", 0.472, 0.0491, 0.7875], ["Si", 0.719, 0.2365, 0.9659], ["Si", 0.8652, 0.5232, 0.5774], ["Si", 0.7377, 0.9953, 0.7098], ["Ba", 0.0649, 0.0869, 0.6103], ["O", 0.2838, 0.5775, 0.6893], ["O", 0.5333, 0.5229, 0.5686], ["O", 0.6078, 0.0544, 0.6184], ["O", 0.9097, 0.9393, 0.5124], ["O", 0.6985, 0.669, 0.6601], ["O", 0.9486, 0.7048, 0.8384], ["Si", 0.4053, 0.5377, 0.675], ["O", 0.4469, 0.6441, 0.9454], ["Si", 0.4534, 0.9827, 0.9382]]}, "definitions": "The barrier for holes is the channel's valence edge less the insulator's, and that for electrons is the insulator's conduction edge less the channel's. By our own rule, the glass's valence edge passes over one filled level for every 20 anions, which in oxides usually puts it 0.2 to 0.7 eV under the highest, and with nitrogen can put it further. Its conduction edge passes over up to as many empty levels that are spread over fewer than ten atoms.", "run_times": ["r²SCAN and HSE06 on the channel's crystal in our DFT code (8 atoms): 322 s on 16 vCPUs (Intel Xeon).", "melt, quench and vibrations of the glass with PET-MAD, 6 runs (113 atoms): 2,093 to 2,197 s each on 4 vCPUs (AMD EPYC).", "r²SCAN relaxation of the glass in our DFT code, 6 runs (113 atoms): 228 to 357 s each on 16 vCPUs (AMD EPYC, Intel Xeon).", "levels of the glass in our DFT code, once with HSE06 and twice with dielectric-dependent PBE0, 6 runs (113 atoms): 229 to 503 s each on 16 vCPUs (AMD EPYC, Intel Xeon).", "melt and quench of the insulator on the channel with PET-MAD, 10 runs (254 atoms): 744 to 1,403 s each on 16 vCPUs (AMD EPYC, Intel Xeon).", "r²SCAN relaxation of the stack in our DFT code, 10 runs (254 atoms): 277 to 635 s each on 16 vCPUs (AMD EPYC, Intel Xeon)."]}